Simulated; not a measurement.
{"formula": "C14H18Cl2HgN2", "space_group": "P-4b2", "property": "band gap under pressure", "method": {"name": "r²SCAN+rVV10, from cells of slightly less and more volume with the shape and atoms relaxed, at 0 K", "program": "dft", "known_error": "In our tests of r²SCAN on nine mostly stiff crystals without moments, the gap's dE/d ln V was on average 1.0 eV from the measured one and its dE/dP 7 meV per GPa, though a soft crystal's error per GPa can be many times that."}, "notes": ["Its molecules, chains or layers are only weakly bound to one another, so the modulus, and any slope per GPa, is rough.", "The slopes leave out spin–orbit coupling, which can change them.", "The remaining notes are on the crystal's structure and ground state.", "The gap in r²SCAN+rVV10 is typically 20 to 30% too narrow, by our tests."], "structure": {"cell": {"a": 14.021, "c": 3.855}, "sites": [["N", "4g", 0.1148, 0.6148, 0], ["H", "4g", 0.3079, 0.8079, 0], ["H", "8i", 0.0221, 0.713, 0.2074], ["H", "8i", 0.1243, 0.9215, 0.0366], ["H", "8i", 0.0986, 0.1974, 0.5991], ["H", "8i", 0.0741, 0.8708, 0.4149], ["Hg", "2c", 0, 0.5, 0], ["C", "4g", 0.2532, 0.7532, 0], ["C", "8i", 0.0944, 0.7024, 0.1144], ["C", "8i", 0.1276, 0.1378, 0.748], ["C", "8i", 0.1621, 0.7747, 0.1207], ["Cl", "4h", 0.3998, 0.8998, 0.5]], "relaxed_in": "r²SCAN+rVV10", "starting_structure": "a measured one from the Crystallography Open Database"}, "values": {"gap_slope_with_pressure_meV_per_GPa": -160, "gap_slope_with_log_volume_eV": 2.16, "least_direct_gap_slope_with_log_volume_eV": 1.17, "hydrostatic_bulk_modulus_GPa": 13.5}, "ground_state": {"method": "r²SCAN+rVV10", "program": "dft", "energy_above_hull_meV_per_atom": 165, "band_gap_eV": 3.07, "band_gap_with_spin_orbit_eV": 3.01, "magnetic_order": "none"}, "notes_on_the_results": {"notes": ["With 2% less and more volume (steps of 0.02 in ln V), and the shape and atoms relaxed, the pressure changes by +0.29 and −0.25 GPa, which is a bulk modulus of 13.5 GPa. Each 1% of volume changes a by 0.27% and c by 0.45%.", "The r²SCAN+rVV10 gap changes by −45 meV when squeezed and by +42 meV when stretched, so dE/d ln V is 2.16 eV and dE/dP is −159.7 meV per GPa.", "The least direct gap changes by −25 meV when squeezed and by +22 meV when stretched, so its dE/d ln V is 1.17 eV and its dE/dP is −86.8 meV per GPa."]}, "run_times": {"this_property": ["r²SCAN+rVV10 relaxation in a fixed cell, 5 runs (74 atoms, 48 k-points): from 34 s (1 step) to 88 s (9 steps) on 16 vCPUs (Intel Xeon), summing to 5.1 min.", "r²SCAN+rVV10 single point with band energies, 3 runs (74 atoms, 12 k-points): from 12 s (bands at 11 k-points) to 25 s (bands at 19 k-points) on 16 vCPUs (AMD EPYC), summing to 52 s.", "Together these used 95 vCPU-minutes."]}}